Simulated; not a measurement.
{"formula": "BaIrAgGe", "space_group": "P4/nmm", "property": "optical response and colour of a metal", "method": {"name": "r²SCAN", "program": "dft", "known_error": "In our tests on 21 metals, its reflectance near 633 nm missed the measured one by 4 percentage points in the median, but by 19 to 28 in copper, TiN and AuAl₂, and in an earlier test by 38 in VN."}, "notes": ["The spectrum is that of independent particles, without local fields or spin–orbit coupling. The free electrons' damping isn't calculated, but taken as 0.1 eV. The transitions between bands are smeared by 0.1 eV, and their lifetimes, which would smooth peaks and dips, are left out.", "A reflectance is a flat surface's at normal incidence, and the colour is that of its mirror reflection in daylight. They and ε are means over polarisations. The film is free-standing and has that mean ε, and the sunlight is AM1.5G. The sphere is far smaller than the wavelength, and a value for a range is a mean over photon energy. The dip is the lowest clear local minimum from 390 to 750 nm, and its place is only rough.", "r²SCAN puts the filled d bands of Ag too high, so any transitions from them begin too low, in a true metal by some tenths of an eV.", "The lowest plasmon is taken as the first energy at which ε₁ rises through zero with an ε₂ under 2, or under 5 if that zero is sharp. The strongest peak of energy loss can lie far higher. Over 8 eV ε₁ often grazes zero, so the plasmon can be many eV wide, and another zero could have counted. Its energy hasn't been tested against measurement."], "structure": {"origin_choice": 2, "cell": {"a": 4.131, "c": 11.667}, "sites": [["Ba", "2c", 0.25, 0.25, 0.2563], ["Ir", "2a", 0.75, 0.25, 0], ["Ag", "2b", 0.75, 0.25, 0.5], ["Ge", "2c", 0.25, 0.25, 0.887]], "relaxed_in": "r²SCAN", "starting_structure": "a calculated one from the Alexandria database"}, "values": {"unscreened_plasma_energy_of_free_electrons_eV": 3.47, "least_unscreened_plasma_energy_over_polarisations_eV": 2.32, "polarisation_of_plasmon_and_onset": "across c", "lowest_plasmon_eV": 10.06, "interband_onset_eV": null, "reflectance_percent": {"450 nm": 36, "550 nm": 44, "633 nm": 51, "650 nm": 51}, "permittivity_at_633_nm": {"ε1": -1.3, "ε2": 15}, "dip_in_reflectance": {"wavelength_nm": 420, "reflectance_percent": 30}, "interband_ε2": {"0.5 eV": 14, "0.75 eV": 25, "1 eV": 18, "1.25 eV": 15, "1.5 eV": 15, "2 eV": 14, "3 eV": 7.1, "5 eV": 5.3}, "plasmonic_quality_−ε1/ε2_at_633_nm": 0.09, "colour_CIELAB": {"L*": 72, "a*": 3, "b*": 10, "C*": 11}, "sunlight_absorbed_by_an_opaque_piece_percent": 53, "daylight_through_a_10_nm_film_percent": 39, "width_of_hyperbolic_range_eV": 0.0, "absorption_of_a_small_sphere_in_water_um2_per_um3": {"400 to 700 nm": 22, "700 to 1350 nm": 7.1}, "mean_interband_ε2_from_800_to_2500_nm": 19}, "ground_state": {"method": "r²SCAN", "program": "dft", "energy_above_hull_meV_per_atom": 63, "magnetic_order": "none"}, "notes_on_the_results": {"notes": ["The free electrons' plasma energy is 3.47 eV (3.9 across c and 2.3 along c). The plasmon is given for light polarised across c, where the crystal conducts best. That polarisation's ε₁ first rises through zero at 0.70 eV, but with an ε₂ of 34 that is too damped to count as a plasmon. The lowest zero that is sharp, or has little loss, is the plasmon at 10.06 eV.", "Up to 8 eV, the mean ε₂ of the transitions between bands has local peaks of 27 at 0.8 eV, 10 at 3.3 eV and 6.1 at 5.5 eV. For light polarised across c, the ε₂ of the transitions between bands is already over 1 at 0.3 eV, the lowest energy that is looked at, so no onset is given. A clear window, in which it stays under 1 just above the plasmon, is looked for only where the plasmon lies under 5 eV.", "At 633 nm, by axis, ε is −2.6 + 16i across c and 1.3 + 13i along c. Depending on the polarisation, it reflects 53% across c and 45% along c, a contrast of 8 points.", "Between 0.5 and 5 eV, a small sphere of it in water absorbs with its most prominent peak at 4.63 eV, where its cross-section for each volume is 64 μm² per μm³ and ε is −0.69 + 4.6i for the polarisation that absorbs most. The sphere's plasmon needs ε₁ near −3.5 and a small ε₂.", "From 3.38 eV to 4.76 eV, ε₁ is negative for one polarisation and positive for another, and that is the widest of several such stretches. But to count as hyperbolic it has to be larger in size than ε₂ in both, and no such range is 0.05 eV wide. Within that stretch it comes nearest at 3.80 eV, where ε is −2.0 + 7.1i across c and 3.8 + 6.4i along c."]}, "run_times": {"this_property": ["r²SCAN single point with independent-particle optics (8 atoms, 288 k-points, 138 bands, k·p interpolation between the k-points): 1.8 min on 4 vCPUs (Intel Xeon)."]}}